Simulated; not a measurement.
{"formula": "CaCrNiP2", "space_group": "I-4m2", "property": "optical response and colour of a metal", "method": {"name": "r²SCAN", "program": "dft", "known_error": "In our tests on 21 metals, its reflectance near 633 nm missed the measured one by 4 percentage points in the median, but by 19 to 28 in copper, TiN and AuAl₂, and in an earlier test by 38 in VN."}, "notes": ["The spectrum is that of independent particles, without local fields or spin–orbit coupling. The free electrons' damping isn't calculated, but taken as 0.1 eV. The transitions between bands are smeared by 0.1 eV, and their lifetimes, which would smooth peaks and dips, are left out.", "A reflectance is a flat surface's at normal incidence, and the colour is that of its mirror reflection in daylight. They and ε are means over polarisations. The film is free-standing and has that mean ε, and the sunlight is AM1.5G. The sphere is far smaller than the wavelength, and a value for a range is a mean over photon energy. The dip is the lowest clear local minimum from 390 to 750 nm, and its place is only rough.", "These are the figures of the magnetic order that is given, and can change much with that order. The plasma energy and colour can be far off if the moments are false.", "The lowest plasmon is taken as the first energy at which ε₁ rises through zero with an ε₂ under 2, or under 5 if that zero is sharp. The strongest peak of energy loss can lie far higher. Over 8 eV ε₁ often grazes zero, so the plasmon can be many eV wide, and another zero could have counted. Its energy hasn't been tested against measurement.", "The remaining notes are on the crystal's structure and ground state.", "r²SCAN puts the magnetic metals Cr, Fe and Co too low in energy beside many of their compounds, so one that has been made can seem unstable, most of all where that element is among its competing phases.", "r²SCAN can give a metal moments that are too large, or that the real one lacks, and can choose the wrong order."], "values": {"unscreened_plasma_energy_of_free_electrons_eV": 2.85, "least_unscreened_plasma_energy_over_polarisations_eV": 2.78, "polarisation_of_plasmon_and_onset": "none, as they are those of the mean ε", "lowest_plasmon_eV": 17.93, "interband_onset_eV": null, "reflectance_percent": {"450 nm": 38, "550 nm": 44, "633 nm": 43, "650 nm": 44}, "permittivity_at_633_nm": {"ε1": 5.1, "ε2": 15}, "dip_in_reflectance": {"wavelength_nm": 400, "reflectance_percent": 33}, "interband_ε2": {"0.5 eV": 27, "0.75 eV": 24, "1 eV": 19, "1.25 eV": 16, "1.5 eV": 14, "2 eV": 14, "3 eV": 8.2, "5 eV": 8.0}, "colour_CIELAB": {"L*": 72, "a*": -2, "b*": 6, "C*": 7}, "sunlight_absorbed_by_an_opaque_piece_percent": 55, "daylight_through_a_10_nm_film_percent": 32, "width_of_hyperbolic_range_eV": 0.0, "absorption_of_a_small_sphere_in_water_um2_per_um3": {"400 to 700 nm": 17, "700 to 1350 nm": 7.2}, "mean_interband_ε2_from_800_to_2500_nm": 20}, "structure": {"cell": {"a": 3.774, "c": 11.475}, "sites": [["Ca", "2a", 0, 0, 0], ["Cr", "2c", 0, 0.5, 0.25], ["Ni", "2d", 0, 0.5, 0.75], ["P", "4e", 0, 0, 0.3625]], "relaxed_in": "r²SCAN", "starting_structure": "a calculated one from the Alexandria database"}, "ground_state": {"method": "r²SCAN", "program": "dft", "energy_above_hull_meV_per_atom": 34, "magnetic_order": "ferrimagnetic"}, "notes_on_the_results": {"notes": ["The free electrons' plasma energy is 2.85 eV (2.8 across c and 3.0 along c). The mean ε₁ first rises through zero at 0.49 eV, but with an ε₂ of 33 that is too damped to count as a plasmon. The lowest zero that is sharp, or has little loss, is the plasmon at 17.93 eV.", "Up to 8 eV, the mean ε₂ of the transitions between bands has local peaks of 27 at 0.6 eV, 11 at 3.4 eV and 9.4 at 4.8 eV. It is already over 1 at 0.3 eV, the lowest energy that is looked at, so no onset is given. A clear window, in which it stays under 1 just above the plasmon, is looked for only where the plasmon lies under 5 eV.", "At 633 nm, depending on the polarisation, it reflects 46% across c and 38% along c, a contrast of 9 points by the unrounded values.", "The absorption of a small sphere of it in water has no strong, clear peak between 0.5 and 5 eV, but rises to 52 μm² per μm³ by 5 eV. The sphere's plasmon needs ε₁ near −3.5 and a small ε₂.", "From 6.35 eV to 7.30 eV, ε₁ is negative for one polarisation and positive for another, and that is the widest of several such stretches. But to count as hyperbolic it has to be larger in size than ε₂ in both, and no such range is 0.05 eV wide. Within that stretch it comes nearest at 7.12 eV, where ε is 1.2 + 4.4i across c and −1.0 + 3.5i along c."]}, "run_times": {"this_property": ["r²SCAN single point with independent-particle optics (5 atoms, 1,568 k-points, 784-point k-mesh for the optics, 69 bands, k·p interpolation between the k-points, spin-polarised): 1.7 min on 4 vCPUs (AMD EPYC)."]}}